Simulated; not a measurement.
{"conductor": "TiSi2 (C54)", "space_group": "Fddd", "boundary": "(011) twin boundary", "disorientation_deg": 88, "guest": "N as an interstitial", "series": ["The resistance that guests add to the (011) twin boundary of TiSi2 (C54)", "The resistance that N adds to conductors' grain boundaries"], "method": "Landauer transmission at zero bias between two semi-infinite perfect crystals, from plane-wave PAW DFT in our DFT code, in r²SCAN, PBEsol and LAK (the meta-GGA of Lebeda, Aschebrock and Kümmel), all on one structure. The junction's potential comes from a slab of 99 atoms, with about 15 Å or more of each crystal, k-points that span 38 Å or more, a Gaussian smearing of 0.1 eV and no search for lower electronic states. The program then solved that slab again with Fermi–Dirac occupations at 300 K, on k-points that it chose for an error of 1% in the resistance (448 inequivalent ones in r²SCAN, where the table of runs counts the first run's). Each crystal's potential comes from a bulk run of its own. The plane waves fade out smoothly around 510 eV in r²SCAN, 480 eV in PBEsol and 570 eV in LAK. The conductance per area, G, is averaged over the electrons' energies at 300 K, with the atoms at rest, and is summed over 1,166 inequivalent k-points in r²SCAN, which the program refined. With G₁ and G₂ the perfect crystals' ballistic conductances, the specific resistance is 1/G − (1/G₁ + 1/G₂)/2, a formula that takes the arriving electrons' directions to be randomised. 1 fΩ m² is 10⁻¹⁵ Ω m². Those sizes and methods are of the cell with 3.53 guests per nm². The clean boundary has the same cutoffs, in its own repeat.", "structure_found_by": "The clean boundary is flat, ordered and at 0 K. 1,394 trials on interatomic potentials, ranked by the learned potential PET-MAD, proposed its forms, at the crystal's own composition. r²SCAN relaxed the best in a periodic bicrystal, whose boundaries are about 12 Å apart, and this is the lowest that ended soundly, or the simplest that ties with it. It was then set between two perfect crystals at r²SCAN's lattice, which were held at the offset of that bicrystal's grains, and r²SCAN relaxed the 19 Å between them again, in a slab with about 7 Å or more of each. At 0.88 guests per nm², a learned potential proposed the guest's sites, r²SCAN relaxed 6 of them, and the lowest sound one was taken. Each denser cell starts from that site in a smaller repeat, with no new search, so it needn't be the lowest form at its coverage, and whether it would form wasn't calculated. Every cell was relaxed as a bicrystal with guests at one of its two boundaries, whose grains could part and slide, and then between perfect crystals as the clean one was. The guests are an ordered array, and not a random one. The dilute guest had no moment over 0.1 μB, so no cell has spin.", "tests": "On 15 ordered grain boundaries in 11 conductors, 25 Å of each crystal in the slab changed the resistance by at most 0.5%. Relaxing a region about 10 Å thicker around each of those boundaries changed its resistance by at most 2%. As a second code, SIESTA with TBtrans repeated 200 of our smaller ordered boundaries in PBEsol, on the same structures and by the same formula. Of those, 95 had a guest, and 183 were drawn at random. It gave no result on 2 more. Our DFT code's whole resistance differed from SIESTA's by a median 1.3%, and by at most 20%. In seven null tests, in which the guest was the host's own atom in a shaken supercell, the resistance came within 1.5% of the clean boundary's, and our margin for a real change is twice that. Without the refined run, what the guests add in the main method moved by a median 0.2% of the clean boundary's resistance, and by at most 3%, in 51 cells of 19 cases. A null test at copper's coherent twin was then 3.6% off, so without that run the margin is 7% at a boundary that reflects under a tenth.", "lab_check": "We found no usable measurement of what a known amount of an impurity adds to a boundary's resistance. On elemental metals' clean boundaries this method missed its lab check, as in earlier studies, since real polycrystals resisted up to several times as much.", "the_dilute_site": {"about": "In r²SCAN, PBEsol and RPBE, on r²SCAN's structures, scaled to each method's lattice, at a fixed length and at 0 K. A negative energy favours the boundary over the guest's lowest such site in the bulk. In 20 tests, twice the area moved such an energy by about 0.04 eV on average (3 to 6% of the mean size), and by 0.2 eV at most. The lab check above isn't of these energies.", "sort": "an added atom", "distance_from_the_boundary's_plane_A": 1.19, "segregation_energy_eV": {"r²SCAN": -0.31, "PBEsol": -0.29, "RPBE": -0.27}}, "by_coverage": [{"guests_per_nm2": 0.88, "guests'_spacing_along_their_rows_and_between_those_A": [11.2, 10.1], "doubts": ["Some of these results are doubtful; see the notes after them."], "results": {"r²SCAN": {"specific_resistance_fOhm_m2": 0.996, "conductance_per_fOhm_m2": 0.3803, "perfect_crystal's_ballistic_conductance_per_fOhm_m2": 0.612, "percent_of_channels_reflected": 37.9, "program's_estimate_of_the_k_sum's_error_in_the_conductance_percent": 0.8}, "PBEsol": {"specific_resistance_fOhm_m2": 0.96, "conductance_per_fOhm_m2": 0.3854, "perfect_crystal's_ballistic_conductance_per_fOhm_m2": 0.612, "percent_of_channels_reflected": 37.0, "program's_estimate_of_the_k_sum's_error_in_the_conductance_percent": 0.7}, "LAK": {"specific_resistance_fOhm_m2": 0.991, "conductance_per_fOhm_m2": 0.3825, "perfect_crystal's_ballistic_conductance_per_fOhm_m2": 0.616, "percent_of_channels_reflected": 37.9, "program's_estimate_of_the_k_sum's_error_in_the_conductance_percent": 0.8}}, "clean_boundary's_specific_resistance_fOhm_m2": {"r²SCAN": 0.823, "PBEsol": 0.778, "LAK": 0.81}, "added_resistance_fOhm_m2": {"r²SCAN": 0.173, "PBEsol": 0.182, "LAK": 0.181}, "added_as_percent_of_the_clean": {"r²SCAN": 21, "PBEsol": 23, "LAK": 22}, "agreement": "All 3 methods with a value have it raise the resistance, by 21% to 23%.", "in_r²SCAN": {"guest's_neighbours_within_1.25_times_its_shortest_bonds_A": {"Si": [1.72, 1.79], "Ti": [1.91]}, "widening_over_the_clean_boundary_A": 0.05, "grains'_slide_from_the_start_A": 0.04, "largest_change_in_a_distance_under_3.5_A_from_the_start_A": 0.01, "guest's_Bader_charge_e": -2.19}, "notes_on_the_results": {"doubts": ["In LAK this cell or the clean one lacks the second, refined self-consistent run, so their difference is less sure."]}}, {"guests_per_nm2": 3.53, "guests'_spacing_along_their_rows_and_between_those_A": [4.8, 5.9], "results": {"r²SCAN": {"specific_resistance_fOhm_m2": 1.61, "conductance_per_fOhm_m2": 0.3086, "perfect_crystal's_ballistic_conductance_per_fOhm_m2": 0.612, "percent_of_channels_reflected": 49.6, "program's_estimate_of_the_k_sum's_error_in_the_conductance_percent": 0.6}, "PBEsol": {"specific_resistance_fOhm_m2": 1.56, "conductance_per_fOhm_m2": 0.3132, "perfect_crystal's_ballistic_conductance_per_fOhm_m2": 0.612, "percent_of_channels_reflected": 48.8, "program's_estimate_of_the_k_sum's_error_in_the_conductance_percent": 0.6}, "LAK": {"specific_resistance_fOhm_m2": 1.62, "conductance_per_fOhm_m2": 0.3082, "perfect_crystal's_ballistic_conductance_per_fOhm_m2": 0.616, "percent_of_channels_reflected": 50.0, "program's_estimate_of_the_k_sum's_error_in_the_conductance_percent": 0.7}}, "clean_boundary's_specific_resistance_fOhm_m2": {"r²SCAN": 0.823, "PBEsol": 0.778, "LAK": 0.81}, "added_resistance_fOhm_m2": {"r²SCAN": 0.783, "PBEsol": 0.78, "LAK": 0.811}, "added_as_percent_of_the_clean": {"r²SCAN": 95, "PBEsol": 100, "LAK": 100}, "agreement": "All 3 methods with a value have it raise the resistance, by 95% to 100%.", "in_r²SCAN": {"guest's_neighbours_within_1.25_times_its_shortest_bonds_A": {"Si": [1.73, 1.8], "Ti": [1.95]}, "widening_over_the_clean_boundary_A": 0.18, "grains'_slide_from_the_start_A": 0.29, "largest_change_in_a_distance_under_3.5_A_from_the_start_A": 0.26, "guest's_Bader_charge_e": -2.19}}], "the_boundary": {"about": "In r²SCAN, for the clean boundary in the periodic bicrystal. A bond joins unlike atoms within 3.47 Å. An atom is disturbed if its neighbours lie, as a root mean square, over a tenth of the shortest bond from their places in either grain.", "lattice_constants_A": [4.779, 8.228, 8.521], "energy_J_m2": 0.273, "excess_volume_A3_per_A2": 0.12, "repeat's_area_A2": 28.3, "the_boundary's_plane_is": "a mirror", "disturbed_atoms_per_nm2": 35.3, "net_bonds_missing_per_nm2": 0.0, "shortest_distances_A": {"bicrystal": {"Si–Si": 2.31, "Si–Ti": 2.48, "Ti–Ti": 3.18}, "bulk": {"Si–Si": 2.52, "Si–Ti": 2.55, "Ti–Ti": 3.19}}}, "structure_at_3.53_guests_per_nm2": {"guest's_place_among_the_atoms_between_counted_from_0": 22, "repeat_in_the_plane_A": [[4.7789, 0.0, 0.0], [0.0, 5.9227, 0.0]], "lower_crystal": {"fills_the_heights_below_A": 2.54, "vectors_A": [[-4.7789, 0.0, 0.0], [0.0, -5.9227, 0.0], [2.3894, 2.8576, 2.9596]], "atoms_A": [["Ti", 4.201, 1.491, 5.981], ["Ti", 3.006, 1.595, 3.021], ["Si", 1.812, 0.77, -0.9], ["Si", 1.812, 2.627, 1.024], ["Si", 3.006, -0.334, 1.024], ["Si", 3.006, 3.524, 5.019]]}, "atoms_between_A": [["Ti", 1.809, 4.553, 3.022], ["Ti", 3.006, 1.593, 3.022], ["Si", 4.199, 5.483, 3.985], ["Si", 0.617, 2.521, 3.986], ["Si", 3.006, 3.517, 5.013], ["Si", 1.805, 0.556, 5.014], ["Ti", 4.198, 1.488, 5.979], ["Ti", 0.614, 4.447, 5.984], ["Si", 3.004, 5.375, 6.933], ["Si", 1.811, 2.412, 6.94], ["Si", 0.611, 0.462, 7.963], ["Si", 4.19, 3.412, 7.967], ["Ti", 1.788, 4.359, 8.928], ["Ti", 3.005, 1.381, 8.941], ["Si", 4.205, 5.236, 9.909], ["Si", 0.602, 2.317, 9.933], ["Si", 2.983, 3.309, 10.797], ["Si", 1.78, 0.326, 10.837], ["Ti", 4.159, 1.172, 11.896], ["Ti", 0.59, 4.226, 12.025], ["Si", 3.042, 3.709, 13.11], ["Si", 1.937, 0.305, 13.167], ["N", 4.408, 2.545, 13.255], ["Si", 4.365, 5.427, 14.164], ["Si", 0.882, 2.476, 14.441], ["Ti", 3.176, 1.6, 15.009], ["Ti", 1.98, 4.562, 15.202], ["Si", 0.763, 0.651, 16.108], ["Si", 4.342, 3.662, 16.155], ["Si", 3.187, 5.617, 17.159], ["Si", 2.015, 2.604, 17.17], ["Ti", 0.81, 4.674, 18.102], ["Ti", 4.391, 1.707, 18.121], ["Si", 3.206, 3.743, 19.082], ["Si", 1.996, 0.783, 19.085], ["Si", 4.401, 5.705, 20.111], ["Si", 0.813, 2.748, 20.112], ["Ti", 3.208, 1.818, 21.066], ["Ti", 2.009, 4.779, 21.072]], "upper_crystal": {"fills_the_heights_above_A": 21.553, "vectors_A": [[4.7789, 0.0, 0.0], [0.0, 5.9227, 0.0], [-2.3894, -2.8576, 2.9596]], "atoms_A": [["Ti", 3.204, 1.818, 21.072], ["Ti", 4.399, 1.714, 18.113], ["Si", 5.593, 2.539, 14.191], ["Si", 5.593, 0.682, 16.115], ["Si", 4.399, 3.643, 16.115], ["Si", 4.399, -0.214, 20.11]]}}, "run_times": ["r²SCAN relaxation between two leads, in our DFT code, 3 runs (66 to 265 atoms): 9 to 24 s each on one H200.", "r²SCAN relaxation of a bicrystal and its third vector, in our DFT code, 2 runs (192 to 193 atoms): 9 to 19 s each on one H200.", "r²SCAN transmission in our DFT code, 3 runs (98 to 393 atoms): 115 to 3,820 s each on one H200.", "PBEsol transmission in our DFT code, 3 runs (98 to 393 atoms): 117 to 2,776 s each on one H200.", "transmission in our DFT code, with no result as it passed its time limit: 7,204 s on one H200.", "LAK transmission in our DFT code, in which at least one calculation stopped for want of memory (393 atoms): 1,077 s on 32 vCPUs (AMD EPYC).", "LAK transmission in our DFT code, 3 runs (98 to 393 atoms): 135 to 743 s each on one H200.", "r²SCAN relaxation of a bicrystal and its third vector, in our DFT code, 2 runs (48 to 49 atoms): 21 to 92 s each on 16 vCPUs (AMD EPYC)."]}